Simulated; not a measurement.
{"formula": "NpI2Br2", "space_group": "P2/m", "property": "effective masses", "method": {"name": "r²SCAN+rVV10 without spin–orbit coupling or phonons, as the bare bands' conductivity masses, averaged over each edge's carriers at 300 K", "program": "The DFT code and BoltzTraP2 26.3.1", "known_error": "We have no test on magnets or on bands as narrow as its electrons', whose masses depend strongly on the functional, and whose real carriers often hop as small polarons."}, "notes": ["A carrier's mass is the harmonic mean over directions.", "The distance to the next band is the least at one k-point, among the states within 0.1 eV of the edge.", "The moments are held in their order, which a real crystal may have lost at 300 K. Another order, even of nearly the same energy, can halve or double a heavy mass.", "In reality an actinide's 5f bands are much changed by spin–orbit coupling and by correlation, which are left out, so the figures for any edge that is made of them are only a rough guide.", "The remaining notes are on the crystal's structure and ground state.", "A partly filled 5f shell has several states in r²SCAN, and a calculation can end in one that is up to 0.1 eV per atom above the lowest, with another gap and another ranking of the magnetic orders. An order of the 5f electrons can distort a crystal far more here than it really does: in our tests it strained a cubic one by 3.5%.", "The ground state's moments on neptunium are the spins alone, without the orbital moments that spin–orbit coupling brings. The real moments on neptunium, and their order, may be quite different, or they may vanish.", "r²SCAN puts the filled 5f levels of neptunium too high and the empty ones too low, so the real gap may be much wider than r²SCAN's, as it was by 1.5 to 2 eV in our tests of three dioxides.", "r²SCAN+rVV10 can choose the wrong magnetic order, or give one to a crystal that really has none."], "caution": "Some of these results are doubtful; see the notes after them.", "values": {"electron_mass_mₑ": 20, "electron_masses_by_direction_mₑ": {"at 6° from [10−1]": 12, "at 8° from [101]": 27, "along b": 31}, "electron_density_of_states_mass_mₑ": 16, "effective_density_of_conduction_states_at_300_K_per_cm3": 1.7e+21, "distance_to_the_next_conduction_band_of_its_spin_eV": 0.0, "hole_mass_mₑ": 1.7, "hole_masses_by_direction_mₑ": {"along b": 0.68, "at 14° from [10−1]": 3.6, "at 16° from [101]": 20}, "hole_density_of_states_mass_mₑ": 4.3, "effective_density_of_valence_states_at_300_K_per_cm3": 2.2e+20, "distance_to_the_next_valence_band_of_its_spin_eV": 0.02}, "structure": {"cell": {"a": 6.64, "b": 4.28, "c": 6.891, "beta": 91.98}, "sites": [["Np", "1a", 0, 0, 0], ["I", "2m", 0.278, 0, 0.6863], ["Br", "2n", 0.2206, 0.5, 0.1799]], "relaxed_in": "r²SCAN+rVV10", "starting_structure": "a calculated one from the Alexandria database"}, "ground_state": {"method": "r²SCAN+rVV10", "program": "dft", "energy_above_hull_meV_per_atom": 78, "magnetic_order": "antiferromagnetic"}, "notes_on_the_results": {"notes": ["The gap of these bands, 0.98 eV, is well under HSE06's, 1.69, so their edges may be other states than the real ones, or have other shapes.", "The magnetic cell is twice as large as the crystal's primitive cell. That folds the bands, so the next band can be the same one, brought from another wavevector.", "The remaining notes are on the crystal's structure and ground state.", "The crystal's relaxation began in space group Cmmm with 5 atoms in the primitive cell, and didn't keep that symmetry."]}, "run_times": {"this_property": ["r²SCAN+rVV10 single point with band energies, 6 runs (10 atoms, 105 k-points, spin-polarised): from 1.7 min to 7.5 min (both of those: bands at 320 k-points) on 16 vCPUs, summing to 22 min.", "BoltzTraP2, band interpolation and Boltzmann transport (10 atoms, 14 bands, 554 irreducible k-points): 7 s on 4 vCPUs (Intel Xeon).", "Together these used 5.8 vCPU-hours."]}}